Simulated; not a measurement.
{"formula": "Ra2CdWO6", "space_group": "Fm-3m", "property": "relaxed structure and formation energy", "method": {"name": "r²SCAN", "program": "dft", "known_error": "On oxides and halides in our tests, it missed measured formation enthalpies by 0.07 eV per atom and volumes by 1% on average."}, "notes": ["A learned potential took the relaxation's first steps, and DFT finished it. No distortion of lower symmetry was looked for, except any that an order of spins or orbitals brings, so the crystal may be unstable against one.", "The values with spin–orbit coupling rest on a further run, with no atom moved. All the others leave it out.", "The hull is built from a list of measured and predicted phases of these elements, in the same method. Most of those were relaxed by a learned potential and then loosely by DFT, which in a few left the potential's cell as it was.", "In our tests the cohesive energies of 22 transition metals missed by 0.4 eV per atom on average, and a compound carries its elements' errors in proportion.", "The formation energy is relative to bcc Ra, hcp Cd, bcc W and O₂ molecules.", "Our list of phases has no other structure of this formula, so none was compared.", "Nearly all the compounds of Ra from which the hull is built are copies of like elements' compounds, so a missing competing phase is likelier than usual.", "Radium has no stable isotope, so this crystal is radioactive.", "In a wide-gap oxide of Ti, V, Nb, Ta, Mo or W, the gap in r²SCAN is typically 0 to 15% below the measured edge of absorption, by our tests."], "values": {"formation_energy_eV_per_atom": -2.582, "energy_above_hull_meV_per_atom": 0, "cohesive_energy_eV_per_atom": 5.48, "band_gap_eV": 3.57, "gap_is_direct": false, "least_direct_gap_eV": 3.68, "density_g_per_cm3": 9.27, "volume_Å3_per_atom": 15.13, "magnetic_order": "none", "formation_energy_with_spin_orbit_eV_per_atom": -2.575, "band_gap_with_spin_orbit_eV": 3.48, "least_direct_gap_with_spin_orbit_eV": 3.66, "dimensions_of_bonding": 3, "is_polar": false, "nearest_neighbours_Å": {"W–O": 1.93, "Cd–O": 2.3, "Ra–O": 3.0}, "neighbours": {"Ra": "12 O at 3.00 Å [RaO₁₂ cuboctahedron]", "Cd": "6 O at 2.30 Å [CdO₆ octahedron]", "W": "6 O at 1.93 Å [WO₆ octahedron]", "O": "1 W at 1.93 Å, 1 Cd at 2.30 Å (W–O–Cd 180°) and 4 Ra at 3.00 Å"}, "shortest_distances_of_other_pairs_Å": {"Ra–Cd": 3.66, "Ra–W": 3.66}, "lowest_mixture_of_other_formulas": [{"formula": "Ra2WO5", "space_group": "Pnma", "share_of_atoms": 0.8, "formation_energy_eV_per_atom": -2.86, "structure_is_by_analogy": true}, {"formula": "CdO", "space_group": "Fm-3m", "share_of_atoms": 0.2, "formation_energy_eV_per_atom": -1.257, "structure_is_from": "the Materials Project"}], "energy_above_that_mixture_meV_per_atom": -43}, "structure": {"cell": {"a": 8.458}, "sites": [["Ra", "8c", 0.25, 0.25, 0.25], ["Cd", "4a", 0, 0, 0], ["W", "4b", 0.5, 0.5, 0.5], ["O", "24e", 0.272, 0, 0]], "relaxed_in": "r²SCAN", "before_relaxation": {"source": "a guess, made by putting other elements into another crystal's structure, with its cell estimated from like compounds, by learned potentials and a fit to DFT's volumes", "space_group": "Fm-3m", "cell": {"a": 8.573}, "sites": [["Ra", "8c", 0.25, 0.25, 0.25], ["Cd", "4a", 0, 0, 0], ["W", "4b", 0.5, 0.5, 0.5], ["O", "24e", 0.2744, 0, 0]]}}, "notes_on_the_results": {"notes": ["Through its 12 O, Ra shares faces with 6 Ra, 4 Cd and 4 W, and corners with 12 Ra. Through its 6 O, Cd shares faces with 8 Ra, and corners with 6 W. Through its 6 O, W shares faces with 8 Ra, and corners with 6 Cd.", "The relaxed crystal is itself among the listed phases, one built by analogy with a form of Ba₂CdWO₆.", "No moments survive from a start with parallel spins.", "The band gap is indirect, from a point near k = (0.45, 0.45, 0.04) to X. The least direct gap lies at X. Here k is in the reciprocal axes of the conventional cell."]}, "run_times": {"relaxation_and_ground_state": ["The learned potential PET-MAD, first guess at the structure, which DFT may not use (10 atoms): 7 s on 4 vCPUs (AMD EPYC).", "r²SCAN single point, 3 runs (10 atoms): from 6 s (4×4×4 k-mesh) to 17 s (4×4×4 k-mesh, spin-polarised) on 4 vCPUs (Intel Xeon), summing to 35 s.", "r²SCAN relaxation (10 atoms, 4×4×4 k-mesh, 5 steps): 23 s on 4 vCPUs (Intel Xeon).", "r²SCAN single point with band energies, 3 runs (10 atoms, 4×4×4 k-mesh): from 10 s (bands at 21 k-points) to 12 s (bands at 34 k-points) on 4 vCPUs (Intel Xeon), summing to 33 s.", "r²SCAN+SOC single point with band energies (10 atoms, 4×4×4 k-mesh, bands at 8 k-points): 50 s on 4 vCPUs (Intel Xeon).", "Together these used 9.9 vCPU-minutes."]}}